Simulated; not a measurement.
{"formula": "HfZrTiNi4As4", "space_group": "Pm", "property": "band gap", "method": {"name": "HSE06, without phonons or spin–orbit coupling, but for the values that name the coupling", "program": "dft", "known_error": "In our tests HSE06 closed several narrow gaps, of up to 0.3 eV, and an optical one of 0.75 eV. A zero can also be false where the real crystal has a lower symmetry."}, "values": {"band_gap_eV": 0.0, "band_gap_with_spin_orbit_eV": 0.0}, "structure": {"cell": {"a": 6.288, "b": 3.759, "c": 7.168, "beta": 90.01}, "sites": [["Hf", "1a", 0, 0, 0], ["Zr", "1b", 0.0612, 0.5, 0.6201], ["Ti", "1a", 0.5093, 0, 0.1284], ["Ni", "1a", 0.3887, 0, 0.7504], ["Ni", "1a", 0.9088, 0, 0.3686], ["Ni", "1b", 0.1645, 0.5, 0.2497], ["Ni", "1b", 0.6819, 0.5, 0.8728], ["As", "1a", 0.3037, 0, 0.4259], ["As", "1a", 0.7554, 0, 0.6793], ["As", "1b", 0.3052, 0.5, 0.9393], ["As", "1b", 0.7744, 0.5, 0.2089]], "relaxed_in": "r²SCAN", "starting_structure": "a calculated one from the Open Quantum Materials Database"}, "ground_state": {"method": "r²SCAN", "program": "dft", "energy_above_hull_meV_per_atom": 14, "band_gap_eV": 0.0, "band_gap_with_spin_orbit_eV": 0.0, "magnetic_order": "none"}, "notes_on_the_results": {"notes": ["The valence and conduction bands overlap, by at least 0.42 eV.", "When HSE06 is made self-consistent with spin–orbit coupling, any gap is still under 0.05 eV."]}, "run_times": {"this_property": ["HSE06 single point with band energies (11 atoms, 105 k-points, bands at 15 k-points): 55 s on 16 vCPUs (AMD EPYC).", "HSE06+SOC single point with band energies (11 atoms, 105 k-points, bands at 3 k-points): 4.4 min on 32 vCPUs (AMD EPYC).", "Together these used 2.6 vCPU-hours."]}}